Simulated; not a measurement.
{"formula": "Tl3Ce2VSe6", "space_group": "C2/m", "property": "electric field gradients and quadrupole couplings", "method": {"name": "r²SCAN+rVV10", "program": "dft", "known_error": "In our tests on 74 crystals, none a known magnet or with a U, 83 quadrupole couplings lay typically 10% from the measured ones, but small ones can be far off, and in four salts with nearly degenerate d orbitals Fe's Mössbauer splittings were mostly 1.6 to 3 times too large."}, "notes": ["The gradients are for atoms at rest. Vzz is the tensor's principal value of largest size. A coupling is the size of eQVzz/h, for the isotope's tabulated quadrupole moment Q (Stone, IAEA, INDC(NDS)-0833, 2021). A site's number counts its element's sites in the structure's order.", "Spin–orbit coupling is left out, which can move the gradients at and beside Tl and Ce. In our tests it moved some heavy elements' by next to nothing, and Bi's in Bi₂Se₃ by over half.", "At Tl1, Tl2, Se1 and Se2, a coarser mesh of k-points may change the gradient by up to a quarter, or by 0.04 × 10²¹ V/m² where it is small.", "We haven't compared a gradient at Tl1 and Tl2 with measurement, so the known error doesn't cover it.", "The remaining notes are on the crystal's structure and ground state.", "r²SCAN leaves the 4f electron of trivalent Ce at the Fermi level, which can make an insulator a metal. A partly filled 4f shell has several states in r²SCAN, and a calculation can end in one that is up to 0.1 eV per atom above the lowest.", "Without a U, r²SCAN+rVV10 can turn an insulating sulfide or selenide with moments into a metal, as r²SCAN did GaV₄S₈ in our tests, though most such metals had no gap in HSE06 either.", "r²SCAN+rVV10 can give a metal moments that are too large, or that the real one lacks, and can choose the wrong order."], "caution": "The crystal's structure or ground state is in some doubt; see the notes after the results.", "values": {"sites": {"Tl1": {"Vzz_1e21_V_per_m2": -10.3, "asymmetry": 0.57}, "Tl2": {"Vzz_1e21_V_per_m2": -8.02, "asymmetry": 0.1}, "Ce": {"Vzz_1e21_V_per_m2": null}, "V": {"Vzz_1e21_V_per_m2": -2.16, "asymmetry": 0.31, "Vzz_axis": "towards a neighbouring Se", "isotope": "51V", "quadrupole_coupling_size_MHz": 2.72, "highest_NQR_line_MHz": 0.577}, "Se1": {"Vzz_1e21_V_per_m2": 6.61, "asymmetry": 0.5}, "Se2": {"Vzz_1e21_V_per_m2": 5.81, "asymmetry": 0.78}}}, "structure": {"cell": {"a": 7.159, "b": 12.324, "c": 8.027, "beta": 107.52}, "sites": [["Tl", "2a", 0, 0, 0], ["Tl", "4g", 0, 0.3259, 0], ["Ce", "4h", 0, 0.1656, 0.5], ["V", "2d", 0, 0.5, 0.5], ["Se", "4i", 0.2597, 0, 0.7122], ["Se", "8j", 0.2206, 0.3469, 0.7006]], "relaxed_in": "r²SCAN+rVV10", "starting_structure": "a calculated one from the Alexandria database"}, "ground_state": {"method": "r²SCAN+rVV10", "program": "dft", "energy_above_hull_meV_per_atom": 48, "magnetic_order": "ferrimagnetic", "kind_of_order_is_decided_in_this_method": false}, "notes_on_the_results": {"notes": ["In 10²¹ V/m², Vzz comes out as +3.47 (asymmetry 0.41) at Ce. That isn't given as a value, since the f shell may be partly filled, and this calculation can't be relied on for which of its orbitals are filled.", "By Löwdin's projections, V's d orbitals hold 3.65 electrons, and dxy + dx²−y² − (dxz + dyz)/2 − dz² is −0.23, with z along the axis of Vzz. These counts move charge from anions to cations, so they compare only between sites with like neighbours, and to about 0.03 electron. A positive imbalance makes Vzz more positive, but uneven p orbitals, which aren't counted, often outweigh it.", "The gradients are those of the magnetic state, whose order, uneven filling of the orbitals or slight distortion can give a site a gradient or an asymmetry that the structure's symmetry forbids. Where it makes a site's atoms differ, the largest is given. Vzz runs from +3.24 to +3.47 at Ce and from +5.62 to +5.81 at Se2. An NQR line leaves out the hyperfine field of that order, which would split it.", "The remaining notes are on the crystal's structure and ground state.", "The magnetic order is undecided, since most of the net moment is that of V spins, alone or in chains or layers, on which the other spins' couplings largely cancel, and no order was obtained that differs only in that these alternate.", "The ground state's Fermi level lies about 0.1 eV below a gap of about 0.7 eV, with 1 hole between them for every 12 atoms."]}, "run_times": {"this_property": ["r²SCAN+rVV10 single point with electric field gradients, 2 runs (12 atoms, spin-polarised): 7.8 min (294 k-points) and 10 min (567 k-points) on 16 vCPUs (Intel Xeon).", "r²SCAN+rVV10 single point (12 atoms, 288 k-points, spin-polarised): 7.9 min on 16 vCPUs (Intel Xeon).", "Together these used 6.9 vCPU-hours."]}}